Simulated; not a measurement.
{"series": "Ions by the loss of Cl from HfCl₃₋ₙ(NMe2)ₙ, in the gas", "what_changes": "the number of Cl ligands that NMe2 replaces, n", "about": "These values are gathered from the members' own records, and the series may have further members that aren't given here. A pair of members is compared in the methods that have both. The methods disagree on it if two put it in opposite orders, each by more than any stated margin, and it's otherwise too close to tell if one is within that margin. Signs are counted likewise. A percentage is null where the mean size is within the margin. Agreement between methods doesn't show that they're right.", "quantities": [{"quantity": "the threshold at 0 K of dissociative attachment, with the electron on what is lost, in eV", "methods_and_checks": ["A threshold is the least energy that an electron has to bring for the parts at rest, with no barrier or resonance calculated, and a negative one means that the step gives out energy. Single points in PySCF, in a triple-zeta basis with diffuse functions (quadruple zeta for CCSD(T)), on ωB97X-D3(BJ) structures, with a shared spin–orbit shift and, unless the value is vertical, zero-point energy. A member may never have been made. Each ion has the lowest form that any start reached. Other isomers weren't searched for, and may lie lower. Thresholds of attachment aren't checked against measurements."], "members": [{"member": "e⁻ + HfCl3 → HfCl2 + Cl⁻", "note": "In the reference determinant of CCSD(T), HfCl2 is a mixture of spins (⟨S²⟩ is 0.51, against 0.00 for a pure singlet), which makes CCSD(T) and B2GP-PLYP-D3(BJ) less sure.", "ωB97M-V": 1.46, "PBE0-D3(BJ)": 1.72, "r²SCAN-D4": 1.85, "B2GP-PLYP-D3(BJ)": 1.7, "CCSD(T)": 1.57}, {"member": "e⁻ + HfCl2(NMe2) → HfCl(NMe2) + Cl⁻", "ωB97M-V": 1.58, "PBE0-D3(BJ)": 1.83, "r²SCAN-D4": 1.92, "B2GP-PLYP-D3(BJ)": 1.71, "CCSD(T)": 1.56}, {"member": "e⁻ + HfCl(NMe2)2 → Hf(NMe2)2 + Cl⁻", "ωB97M-V": 1.55, "PBE0-D3(BJ)": 1.79, "r²SCAN-D4": 2.03, "B2GP-PLYP-D3(BJ)": 1.71}], "agreement": {"margin": 0.05, "all methods": {"on_each_member's_sign": {"agree": 3, "disagree": 0}, "on_each_pair's_order": {"agree": 0, "disagree": 0, "too_close_to_tell": 3}}, "PBE0-D3(BJ) against ωB97M-V": {"on_each_member's_sign": {"agree": 3, "disagree": 0}, "on_each_pair's_order": {"agree": 2, "disagree": 0, "too_close_to_tell": 1}, "mean_difference": 0.25, "mean_absolute_difference_as_percent_of_the_mean_size": 16.3, "mean_absolute_difference_in_changes_between_members_as_percent_of_their_mean_size": 16.7}, "r²SCAN-D4 against ωB97M-V": {"on_each_member's_sign": {"agree": 3, "disagree": 0}, "on_each_pair's_order": {"agree": 2, "disagree": 0, "too_close_to_tell": 1}, "mean_difference": 0.403, "mean_absolute_difference_as_percent_of_the_mean_size": 26.4, "mean_absolute_difference_in_changes_between_members_as_percent_of_their_mean_size": 116.7}, "B2GP-PLYP-D3(BJ) against ωB97M-V": {"on_each_member's_sign": {"agree": 3, "disagree": 0}, "on_each_pair's_order": {"agree": 0, "disagree": 0, "too_close_to_tell": 3}, "mean_difference": 0.177, "mean_absolute_difference_as_percent_of_the_mean_size": 11.5, "mean_absolute_difference_in_changes_between_members_as_percent_of_their_mean_size": 91.7}, "CCSD(T) against ωB97M-V": {"on_each_member's_sign": {"agree": 2, "disagree": 0}, "on_each_pair's_order": {"agree": 0, "disagree": 0, "too_close_to_tell": 1}, "mean_difference": 0.045, "mean_absolute_difference_as_percent_of_the_mean_size": 4.3, "mean_absolute_difference_in_changes_between_members_as_percent_of_their_mean_size": 108.3}}}, {"quantity": "the threshold at 0 K of dissociative ionisation, in eV", "methods_and_checks": ["A threshold is the least energy that an electron has to bring for the parts at rest, with no barrier or resonance calculated, and a negative one means that the step gives out energy. Single points in PySCF, in a triple-zeta basis with diffuse functions (quadruple zeta for CCSD(T)), on ωB97X-D3(BJ) structures, with a shared spin–orbit shift and, unless the value is vertical, zero-point energy. A member may never have been made. Each ion has the lowest form that any start reached. Other isomers weren't searched for, and may lie lower. The check that follows covers only the members that are marked as within it. On 16 measured thresholds of dissociative ionisation (of halomethanes, three hydrides and three carbonyls), ωB97M-V is off by a mean of 0.25 eV (2.1%), which passes the limit of 3% that was set beforehand, as do its trends."], "members": [{"member": "e⁻ + HfCl3 → HfCl2⁺ + Cl + 2 e⁻", "ωB97M-V": 12.71, "PBE0-D3(BJ)": 12.64, "r²SCAN-D4": 12.76, "B2GP-PLYP-D3(BJ)": 12.68, "CCSD(T)": 12.71}, {"member": "e⁻ + HfCl2(NMe2) → HfCl(NMe2)⁺ + Cl + 2 e⁻", "ωB97M-V": 11.81, "PBE0-D3(BJ)": 11.7, "r²SCAN-D4": 11.83, "B2GP-PLYP-D3(BJ)": 11.7, "CCSD(T)": 11.79}, {"member": "e⁻ + HfCl(NMe2)2 → Hf(NMe2)2⁺ + Cl + 2 e⁻", "ωB97M-V": 11.01, "PBE0-D3(BJ)": 10.92, "r²SCAN-D4": 11.04, "B2GP-PLYP-D3(BJ)": 10.93}], "agreement": {"margin": 0.05, "all methods": {"on_each_member's_sign": {"agree": 3, "disagree": 0}, "on_each_pair's_order": {"agree": 3, "disagree": 0}}, "PBE0-D3(BJ) against ωB97M-V": {"on_each_member's_sign": {"agree": 3, "disagree": 0}, "on_each_pair's_order": {"agree": 3, "disagree": 0}, "mean_difference": -0.09, "mean_absolute_difference_as_percent_of_the_mean_size": 0.8, "mean_absolute_difference_in_changes_between_members_as_percent_of_their_mean_size": 2.4}, "r²SCAN-D4 against ωB97M-V": {"on_each_member's_sign": {"agree": 3, "disagree": 0}, "on_each_pair's_order": {"agree": 3, "disagree": 0}, "mean_difference": 0.0333, "mean_absolute_difference_as_percent_of_the_mean_size": 0.3, "mean_absolute_difference_in_changes_between_members_as_percent_of_their_mean_size": 1.8}, "B2GP-PLYP-D3(BJ) against ωB97M-V": {"on_each_member's_sign": {"agree": 3, "disagree": 0}, "on_each_pair's_order": {"agree": 3, "disagree": 0}, "mean_difference": -0.0733, "mean_absolute_difference_as_percent_of_the_mean_size": 0.6, "mean_absolute_difference_in_changes_between_members_as_percent_of_their_mean_size": 4.7}, "CCSD(T) against ωB97M-V": {"on_each_member's_sign": {"agree": 2, "disagree": 0}, "on_each_pair's_order": {"agree": 1, "disagree": 0}, "mean_difference": -0.01, "mean_absolute_difference_as_percent_of_the_mean_size": 0.1, "mean_absolute_difference_in_changes_between_members_as_percent_of_their_mean_size": 2.2}}}, {"quantity": "the threshold at 0 K of dissociative attachment, with the electron on what remains, in eV", "methods_and_checks": ["A threshold is the least energy that an electron has to bring for the parts at rest, with no barrier or resonance calculated, and a negative one means that the step gives out energy. Single points in PySCF, in a triple-zeta basis with diffuse functions (quadruple zeta for CCSD(T)), on ωB97X-D3(BJ) structures, with a shared spin–orbit shift and, unless the value is vertical, zero-point energy. A member may never have been made. Each ion has the lowest form that any start reached. Other isomers weren't searched for, and may lie lower. Thresholds of attachment aren't checked against measurements."], "members": [{"member": "e⁻ + HfCl3 → HfCl2⁻ + Cl", "ωB97M-V": 3.79, "PBE0-D3(BJ)": 3.96, "r²SCAN-D4": 4.18, "B2GP-PLYP-D3(BJ)": 3.86, "CCSD(T)": 3.75}, {"member": "e⁻ + HfCl2(NMe2) → HfCl(NMe2)⁻ + Cl", "ωB97M-V": 4.61, "PBE0-D3(BJ)": 4.7, "r²SCAN-D4": 4.89, "B2GP-PLYP-D3(BJ)": 4.65, "CCSD(T)": 4.53}, {"member": "e⁻ + HfCl(NMe2)2 → Hf(NMe2)2⁻ + Cl", "ωB97M-V": 5.23, "PBE0-D3(BJ)": 5.22, "r²SCAN-D4": 5.36, "B2GP-PLYP-D3(BJ)": 5.27}], "agreement": {"margin": 0.05, "all methods": {"on_each_member's_sign": {"agree": 3, "disagree": 0}, "on_each_pair's_order": {"agree": 3, "disagree": 0}}, "PBE0-D3(BJ) against ωB97M-V": {"on_each_member's_sign": {"agree": 3, "disagree": 0}, "on_each_pair's_order": {"agree": 3, "disagree": 0}, "mean_difference": 0.0833, "mean_absolute_difference_as_percent_of_the_mean_size": 2.0, "mean_absolute_difference_in_changes_between_members_as_percent_of_their_mean_size": 12.5}, "r²SCAN-D4 against ωB97M-V": {"on_each_member's_sign": {"agree": 3, "disagree": 0}, "on_each_pair's_order": {"agree": 3, "disagree": 0}, "mean_difference": 0.267, "mean_absolute_difference_as_percent_of_the_mean_size": 5.9, "mean_absolute_difference_in_changes_between_members_as_percent_of_their_mean_size": 18.1}, "B2GP-PLYP-D3(BJ) against ωB97M-V": {"on_each_member's_sign": {"agree": 3, "disagree": 0}, "on_each_pair's_order": {"agree": 3, "disagree": 0}, "mean_difference": 0.05, "mean_absolute_difference_as_percent_of_the_mean_size": 1.1, "mean_absolute_difference_in_changes_between_members_as_percent_of_their_mean_size": 2.1}, "CCSD(T) against ωB97M-V": {"on_each_member's_sign": {"agree": 2, "disagree": 0}, "on_each_pair's_order": {"agree": 1, "disagree": 0}, "mean_difference": -0.06, "mean_absolute_difference_as_percent_of_the_mean_size": 1.4, "mean_absolute_difference_in_changes_between_members_as_percent_of_their_mean_size": 4.9}}}]}